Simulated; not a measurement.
{"formula": "TeOF2", "space_group": "Pnna", "property": "refractive index and optical absorption", "method": {"name": "r²SCAN+rVV10 by independent particles, moved to HSE06's gap, without excitons, local fields, phonons or spin–orbit coupling", "program": "dft", "known_error": "In our tests on 54 crystals with direct gaps over 1.2 eV, it missed the refractive index measured below the gap by 3% on average, while Abbe numbers were about a quarter too high, and absorption near the edge was often only half the measured."}, "notes": ["Local fields would lower the index and the absorption most for light polarised perpendicular to its chains. If p, d or f levels of Te form a band edge, spin–orbit coupling mixes them, which can brighten a weak or forbidden transition, though not one that parity forbids, and can shrink the spread between polarisations.", "The remaining notes are on the crystal's structure and ground state.", "The gap of a halide in r²SCAN+rVV10 is typically 25 to 35% too narrow, by our tests."], "caution": "Some of these results are doubtful; see the notes after them.", "structure": {"cell": {"a": 7.319, "b": 4.738, "c": 7.868}, "sites": [["Te", "4c", 0.25, 0, 0.0821], ["O", "4d", 0.1476, 0.25, 0.25], ["F", "8e", -0.0201, 0.2308, 0.9092]], "relaxed_in": "r²SCAN+rVV10", "starting_structure": "a calculated one from the Alexandria database"}, "values": {"refractive_index_at_long_wavelengths": 1.75, "electronic_permittivity": 3.07, "refractive_index_at_589_nm": 1.79, "refractive_index_at_589_nm_by_polarisation": {"along a": 1.81, "along b": 1.83, "along c": 1.73}, "birefringence_at_long_wavelengths": 0.089, "birefringence_at_589_nm": 0.102, "abbe_number": 28, "onset_of_direct_absorption_at_1_per_μm_eV": 4.92, "onset_above_band_gap_eV": 0.5, "onset_of_direct_absorption_at_10_per_μm_eV": 4.98, "direct_absorption_at_589_nm_per_μm": 0, "efficiency_of_an_ideal_solar_cell_0.5_μm_thick_by_direct_absorption_percent": 0.0}, "ground_state": {"method": "r²SCAN+rVV10", "program": "dft", "energy_above_hull_meV_per_atom": 115, "magnetic_order": "none"}, "notes_on_the_results": {"notes": ["Every transition is moved up by 0.88 eV, which makes the least direct gap 4.43 eV, as in HSE06. That is also its band gap.", "The transition across r²SCAN+rVV10's least direct gap, at Γ, is forbidden or nearly so: its Kane energy 2|p|²/m is under 0.01 eV. The first transition at that point whose mean Kane energy is 1 eV or more lies 0.61 eV higher.", "Direct absorption that is under 1 per μm, but can still matter in a thick piece, begins at the least direct gap of 4.43 eV.", "Some polarisation reaches 1 per μm at 4.89 eV, and at 5.14 eV all of them do, a spread of 0.25 eV. By axis, it is first reached at 5.14 eV along a, 4.91 eV along b and 4.89 eV along c.", "Up to 11 eV, the mean ε₂, smoothed by 0.1 eV, has peaks of 2.3 at 5.1 eV, 3.8 at 6.2 eV and 4.7 at 7.6 eV.", "Spin–orbit coupling, which is left out, narrows the least direct gap by 0.09 eV, and may move the onsets by as much.", "The onsets share the error of HSE06's gap. In our tests on crystals other than halides to which it gave 4 to 6 eV, HSE06 missed 14 measured band gaps by 0.4 eV on average, nearly always too narrow, and 28 edges of absorption by as much, either way.", "The remaining notes are on the crystal's structure and ground state.", "The crystal lies 115 meV per atom above another structure of this formula, a measured one (COD 1521091) in space group P2_1."]}, "run_times": {"this_property": ["HSE06 single point with band energies (16 atoms, 24 k-points, bands at 2 k-points): 10 s on 16 vCPUs (AMD EPYC).", "r²SCAN+rVV10 single point with independent-particle optics (16 atoms, 60 k-points, 30-point k-mesh for the optics, 128 bands, k·p interpolation between the k-points): 59 s on 4 vCPUs (Intel Xeon).", "r²SCAN+rVV10 single point with independent-particle optics (16 atoms, 60 k-points, 1 k-point for the optics, 31 empty bands): 22 s on 4 vCPUs (Intel Xeon).", "Together these used 8.1 vCPU-minutes."]}}